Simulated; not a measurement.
{"formula": "LaP3O9·3H2O", "space_group": "P-6", "property": "band gap under pressure", "method": {"name": "r²SCAN, from cells of slightly less and more volume with the shape and atoms relaxed, at 0 K", "program": "dft", "known_error": "In our tests of r²SCAN on nine mostly stiff crystals without moments, the gap's dE/d ln V was on average 1.0 eV from the measured one and its dE/dP 7 meV per GPa, though a soft crystal's error per GPa can be many times that."}, "notes": ["The remaining notes are on the crystal's structure and ground state.", "The gap in r²SCAN is typically 20 to 30% too narrow, by our tests."], "values": {"gap_slope_with_pressure_meV_per_GPa": 115, "gap_slope_with_log_volume_eV": -4.2, "least_direct_gap_slope_with_log_volume_eV": -4.21, "hydrostatic_bulk_modulus_GPa": 36.5}, "structure": {"cell": {"a": 6.699, "c": 6.183}, "sites": [["La", "1a", 0, 0, 0], ["H", "6l", 0.0411, 0.497, 0.1233], ["P", "3k", 0.3877, 0.2807, 0.5], ["O", "3j", 0.0335, 0.4043, 0], ["O", "3k", 0.476, 0.0988, 0.5], ["O", "6l", 0.2687, 0.2636, 0.2921]], "relaxed_in": "r²SCAN", "starting_structure": "a measured one from the Crystallography Open Database"}, "ground_state": {"method": "r²SCAN", "program": "dft", "energy_above_hull_meV_per_atom": 32, "band_gap_eV": 5.84, "magnetic_order": "none"}, "notes_on_the_results": {"notes": ["With 2% less and more volume (steps of 0.02 in ln V), and the shape and atoms relaxed, the pressure changes by +0.78 and −0.68 GPa, which is a bulk modulus of 36.5 GPa. Each 1% of volume changes a by 0.52% and c by −0.04%.", "The r²SCAN gap changes by +86 meV when squeezed and by −82 meV when stretched, so dE/d ln V is −4.20 eV and dE/dP is 115.2 meV per GPa.", "The gap stays direct, so the least direct gap has nearly the same slope."]}, "run_times": {"this_property": ["r²SCAN relaxation in a fixed cell, 5 runs (22 atoms, 6×6×6 k-mesh): from 14 s (2 steps) to 32 s (7 steps) on 16 vCPUs (AMD EPYC), summing to 1.9 min.", "r²SCAN single point with band energies, 3 runs (22 atoms, 4×4×4 k-mesh, bands at 47 k-points): 11 to 12 s each on 16 vCPUs (AMD EPYC), summing to 35 s.", "Together these used 41 vCPU-minutes."]}}